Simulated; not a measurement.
{"formula": "Rb2Fe(SO4)2·6H2O", "space_group": "P2_1/c", "property": "magnetic ground state among collinear orders", "method": {"name": "r²SCAN+U (U = 2.5 eV on Fe)", "program": "dft", "known_error": "On oxides and halides with a U in our tests, it told rightly whether a magnet has a net moment or is an antiferromagnet in 158 of 184, missed measured ordered moments by 0.3 μB on average, and gave an order to 10 of 11 that really have none. Its competing phases and elements may have used one too. Put on one zero, their energies agreed within 0.13 meV per atom in nine of ten, but about one magnetic run in fifty ended in another state."}, "notes": ["The moments are spins alone, and a site's is that within a sphere whose radius is about 0.4 of its atom's shortest bond.", "In our tests on oxides, the gap in r²SCAN with a U missed measured ones by 0.5 eV on average, and was about as often too wide as too narrow."], "caution": "Some of these results are doubtful; see the notes after them.", "values": {"magnetic_order": "ferromagnetic", "kind_of_order_is_decided_in_this_method": false, "net_moment_μB_per_formula_unit": 4.0, "magnetisation_T": 0.14, "site_moments_μB": {"Fe": 3.48}}, "structure": {"cell": {"a": 6.276, "b": 12.413, "c": 9.172, "beta": 105.29}, "sites": [["Rb", "4e", 0.3458, 0.1507, 0.63], ["Fe", "2a", 0, 0, 0], ["H", "4e", 0.0135, 0.6891, 0.6529], ["H", "4e", 0.0786, 0.5996, 0.7778], ["H", "4e", 0.0952, 0.1282, 0.2485], ["H", "4e", 0.3233, 0.097, 0.2166], ["H", "4e", 0.3249, 0.6449, 0.5273], ["H", "4e", 0.3375, 0.5631, 0.3999], ["S", "4e", 0.2712, 0.6377, 0.097], ["O", "4e", 0.0164, 0.1142, 0.8242], ["O", "4e", 0.0576, 0.6749, 0.1208], ["O", "4e", 0.17, 0.1182, 0.1685], ["O", "4e", 0.2332, 0.5726, 0.9577], ["O", "4e", 0.2985, 0.5689, 0.4967], ["O", "4e", 0.3905, 0.57, 0.2271], ["O", "4e", 0.4118, 0.7322, 0.0877]], "relaxed_in": "r²SCAN+U (U = 2.5 eV on Fe)", "starting_structure": "a measured one from the Crystallography Open Database"}, "ground_state": {"method": "r²SCAN+U", "program": "dft", "energy_above_hull_meV_per_atom": 0}, "notes_on_the_results": {"notes": ["The lowest orders that were compared lie within 1 meV per magnetic atom of each other, so in this method the crystal would order only below about 10 K, if at all, unless other pairs of spins couple more strongly.", "The magnetic order is undecided, since the lowest states are too close to rank with confidence. One of them has opposed spins and no net moment, and the values are for another.", "This is the lowest state found from seven collinear starts. With the full k-points, and relaxed only where that promised a gain, the best other state, in which the share of Fe–Fe pairs that are opposed is none at 6.28 Å and all at 7.72 Å, lies within 0.1 meV per Fe of it.", "The electrons with a U may settle in several states, and this is the lowest that a search found in this cell."]}}